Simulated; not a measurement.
{"formula": "Fe3Ga2Si3", "space_group": "P-1", "property": "band gap", "method": {"name": "HSE06, without phonons or spin–orbit coupling", "program": "dft", "known_error": "In our tests on 44 magnetic insulators of 3d metals, HSE06 missed the measured gap, mostly an edge of absorption, by 0.7 eV on average, and was usually too wide."}, "notes": ["HSE06's band edges were sought on its k-mesh, at points where the ground state's bands lie at or near their edges, and where its own levels pointed to a narrower gap. So a place that symmetry doesn't fix is usually taken from those bands, and is only rough.", "HSE06 can open a false gap in a magnetic chalcogenide, pnictide or intermetallic compound of V, Cr, Fe, Co or Ni that is really a metal, or make a real gap far too wide: in one of our tests three times the measured one.", "Coordinates of k are in the reciprocal axes of the conventional cell.", "The remaining notes are on the crystal's structure and ground state.", "r²SCAN puts the magnetic metals Cr, Fe and Co too low in energy beside many of their compounds, so one that has been made can seem unstable, most of all where that element is among its competing phases.", "r²SCAN can choose the wrong magnetic order, or give one to a crystal that really has none."], "caution": "Some of these results are doubtful; see the notes after them.", "values": {"band_gap_eV": 0.33, "gap_type": "indirect", "valence_top_at": "near k = (−0.29, 0.28, 0.1)", "conduction_bottom_at": "near k = (0.2, 0.13, 0.33)", "least_direct_gap_eV": 0.52, "least_direct_gap_at": "near k = (0.4, 0.27, −0.67)", "sizes_of_the_largest_moments_within_atomic_spheres_μB": {"Fe": 1.78}}, "structure": {"cell": {"a": 4.574, "b": 6.339, "c": 7.454, "alpha": 102.58, "beta": 107, "gamma": 100.24}, "sites": [["Fe", "2i", 0.0404, 0.2886, 0.4173], ["Fe", "2i", 0.1332, 0.3156, 0.0557], ["Fe", "2i", 0.3655, 0.0311, 0.2342], ["Ga", "2i", 0.0324, 0.6299, 0.2678], ["Ga", "2i", 0.4271, 0.6765, 0.0721], ["Si", "2i", 0.1842, 0.9744, 0.891], ["Si", "2i", 0.2679, 0.026, 0.5227], ["Si", "2i", 0.4627, 0.5931, 0.6496]], "relaxed_in": "r²SCAN", "starting_structure": "a guess, made by putting other elements into another crystal's structure, and relaxing or resizing it with learned potentials"}, "ground_state": {"method": "r²SCAN", "program": "dft", "energy_above_hull_meV_per_atom": 68, "band_gap_eV": 0.36, "magnetic_order": "antiferromagnetic", "kind_of_order_is_decided_in_this_method": false}, "notes_on_the_results": {"notes": ["The moments change markedly in HSE06: one on Fe is 1.36 μB, against 0.07 μB in r²SCAN.", "HSE06's run for the gap ends with other moments than the ground state's: the moment on one Fe goes from 0.07 to 1.36 μB.", "The remaining notes are on the crystal's structure and ground state.", "The magnetic order is undecided, since the lowest states are too close to rank with confidence."]}, "run_times": {"this_property": ["HSE06 single point with band energies, 2 runs (16 atoms, 45 k-points, spin-polarised): 2.1 min (bands at 1 k-point) and 2.5 min (bands at 12 k-points) on 16 vCPUs (AMD EPYC).", "HSE06 single point, with its SCF unconverged, 2 runs (16 atoms, 45 k-points, spin-polarised): 1.8 to 2.7 min each on 16 vCPUs (AMD EPYC).", "Together these used 2.4 vCPU-hours."]}}